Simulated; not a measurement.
{"formula": "TiNbF6", "space_group": "I4/mmm", "property": "band gap and magnetic moments under pressure", "method": {"name": "r²SCAN+U (U = 1.4 eV on Ti), from cells of slightly less and more volume with the shape and atoms relaxed, at 0 K", "program": "dft", "known_error": "In our tests of r²SCAN on nine mostly stiff crystals without moments, the gap's dE/d ln V was on average 1.0 eV from the measured one and its dE/dP 7 meV per GPa, though a soft crystal's error per GPa can be many times that, and those tests say nothing of a magnet's slopes."}, "notes": ["The remaining notes are on the crystal's structure and ground state.", "r²SCAN+U can choose the wrong magnetic order, or give one to a crystal that really has none.", "With a U, an order of the d orbitals can distort a crystal far more than it really does."], "caution": "Some of these results are doubtful; see the notes after them.", "values": {"gap_slope_with_pressure_meV_per_GPa": -12.3, "gap_slope_with_log_volume_eV": 1.22, "least_direct_gap_slope_with_log_volume_eV": 1.0, "log_moment_slope_with_log_volume": 0.05, "hydrostatic_bulk_modulus_GPa": 99.1}, "structure": {"cell": {"a": 5.728, "c": 8.09}, "sites": [["Ti", "2a", 0, 0, 0], ["Nb", "2b", 0, 0, 0.5], ["F", "4e", 0, 0, 0.2381], ["F", "8h", 0.2489, 0.2489, 0]], "relaxed_in": "r²SCAN+U (U = 1.4 eV on Ti)", "starting_structure": "a calculated one from the Open Quantum Materials Database"}, "ground_state": {"method": "r²SCAN+U", "program": "dft", "energy_above_hull_meV_per_atom": 70, "band_gap_eV": 0.8, "magnetic_order": "ferromagnetic"}, "notes_on_the_results": {"notes": ["With 2% less and more volume (steps of 0.02 in ln V), and the shape and atoms relaxed, in the same magnetic order, the pressure changes by +2.08 and −1.89 GPa, which is a bulk modulus of 99.1 GPa. Each 1% of volume changes a by 0.34% and c by 0.32%.", "The r²SCAN+U gap changes by −24 meV when squeezed and by +25 meV when stretched, so dE/d ln V is 1.22 eV and dE/dP is −12.3 meV per GPa.", "The least direct gap changes by −20 meV when squeezed and by +20 meV when stretched, so its dE/d ln V is 1.00 eV and its dE/dP is −10.0 meV per GPa.", "The integral of the spin density's size, which is 0.39 μB per atom, changes by −0.09% when squeezed and by +0.09% when stretched, so d ln m/d ln V is 0.05. The net moment doesn't change.", "Its elastic constants give a hydrostatic bulk modulus of 94.1 GPa instead, so the modulus and any slopes are rough.", "A slope of under 1 eV in the volume is within the method's error, so even its sign is unsure.", "The remaining notes are on the crystal's structure and ground state.", "The crystal's structure is within 0.1 Å of space group Fm-3m.", "The crystal's relaxation began in space group Fm-3m with 8 atoms in the primitive cell, and didn't keep that symmetry.", "The crystal has moments on Nb, which has no U, and in our tests on such compounds the gap in r²SCAN+U was typically a third of HSE06's."]}, "run_times": {"this_property": ["r²SCAN+U relaxation in a fixed cell, 5 runs (8 atoms, 7×7×7 k-mesh, spin-polarised): from 8 s (1 step) to 14 s (5 steps) on 16 vCPUs (AMD EPYC), summing to 51 s.", "r²SCAN+U single point with band energies, 3 runs (8 atoms, 7×7×7 k-mesh, bands at 40 k-points, spin-polarised): 17 to 18 s each on 4 vCPUs (AMD EPYC), summing to 53 s.", "Together these used 17 vCPU-minutes."]}}